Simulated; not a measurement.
{"formula": "Mn3O4", "space_group": "C2/m", "property": "magnetic ordering temperature, exchange couplings and magnons", "method": {"name": "r²SCAN+U (U = 1.7 eV on Mn) fit to collinear orders' energies, with a classical Monte Carlo", "program": "The DFT code and UppASD 6.0.2", "known_error": "On oxides and fluorides with a U it was mostly too low, and came within a quarter of the measured ordering temperature for 7 of 9 in our first test but only 1 of 11 in a second, where it gave 0.1 to 2 times the measured one, and it was far too high for a ferromagnetic iodide."}, "notes": ["These values belong to the calculated collinear order, which may well not be the real one, and another order would have others.", "The couplings are from the energies of collinear orders, with the relaxed crystal held. 25 runs were made, in cells of up to 28 atoms. The k-meshes have 64 to 125 points.", "The model leaves out anisotropy, which can hold a collinear order against a small gain.", "The Curie–Weiss temperature is much rougher than an ordering temperature, and can have the wrong sign where couplings compete.", "A coupling's neighbours are the number of such pairs that an atom of its first site has, on average.", "With a U the couplings and magnons may still be too strong. Classical spins order too low, which can hide that in the temperature.", "An element's sites are numbered as they come in the structure.", "The remaining notes are on the crystal's structure and ground state.", "In our tests on oxides, the gap in r²SCAN with a U missed measured ones by 0.5 eV on average, and was about as often too wide as too narrow.", "r²SCAN+U can choose the wrong magnetic order, or give one to a crystal that really has none."], "caution": "Some of these results are doubtful; see the notes after them.", "values": {"curie_temperature_K": null, "mean_field_temperature_K": null, "curie_weiss_temperature_K": -66, "model_keeps_the_order": false, "magnon_bandwidth_meV": null, "mean_spins_with_what_they_induce_μB": {"Mn1": 4.0, "Mn2": 4.0, "Mn3": 4.0, "Mn4": 5.0}, "chief_couplings": [{"pair": "Mn2–Mn3", "distance_Å": 3.02, "neighbours": 4, "spins": "opposed", "J_meV": -6.8}, {"pair": "Mn3–Mn3", "distance_Å": 3.04, "neighbours": 2, "spins": "parallel", "J_meV": 13.9}, {"pair": "Mn1–Mn2", "distance_Å": 3.05, "neighbours": 2, "spins": "parallel", "J_meV": 6.4}, {"pair": "Mn3–Mn4", "distance_Å": 3.47, "neighbours": 2, "spins": "half opposed", "J_meV": 3.1}, {"pair": "Mn3–Mn4", "distance_Å": 3.55, "neighbours": 2, "spins": "half opposed", "J_meV": 2.8}, {"pair": "Mn3–Mn4", "distance_Å": 3.6, "neighbours": 2, "spins": "half opposed", "J_meV": -11.3}, {"pair": "Mn2–Mn4", "distance_Å": 3.53, "neighbours": 4, "spins": "half opposed", "J_meV": -5.0}, {"pair": "Mn2–Mn4", "distance_Å": 3.55, "neighbours": 2, "spins": "half opposed", "J_meV": 2.5}, {"pair": "Mn1–Mn4", "distance_Å": 3.54, "neighbours": 2, "spins": "half opposed", "J_meV": -8.6}, {"pair": "Mn1–Mn4", "distance_Å": 3.57, "neighbours": 4, "spins": "half opposed", "J_meV": 2.2}, {"pair": "Mn4–Mn4", "distance_Å": 3.58, "neighbours": 1, "spins": "opposed", "J_meV": -4.5}, {"pair": "Mn4–Mn4", "distance_Å": 3.74, "neighbours": 1, "spins": "opposed", "J_meV": -2.9}, {"pair": "Mn4–Mn4", "distance_Å": 3.74, "neighbours": 2, "spins": "opposed", "J_meV": -2.0}]}, "measured": ["Measured on Mn3O4 (I41/amd): Curie-Weiss temperature -530 K.", "Measured on Mn3O4 (tetragonal spinel, I41/amd): Curie-Weiss temperature -230 K (from susceptibility at 80-340 K, magnetic susceptibility)."], "structure": {"cell": {"a": 10.363, "b": 6.081, "c": 6.094, "beta": 125.53}, "sites": [["Mn", "2a", 0, 0, 0], ["Mn", "2c", 0, 0, 0.5], ["Mn", "4e", 0.25, 0.25, 0], ["Mn", "4i", 0.38, 0, 0.6237], ["O", "4i", 0.2226, 0, 0.7152], ["O", "4i", 0.2647, 0, 0.2121], ["O", "8j", 0.018, 0.2203, 0.7874]], "relaxed_in": "r²SCAN+U (U = 1.7 eV on Mn)", "starting_structure": "a guess, made by putting other elements into another crystal's structure, and relaxing or resizing it with learned potentials"}, "ground_state": {"method": "r²SCAN+U", "program": "dft", "energy_above_hull_meV_per_atom": 27, "magnetic_order": "ferrimagnetic"}, "notes_on_the_results": {"notes": ["They are fitted to E = −Σ J e·e over pairs of unit vectors, so a positive J favours parallel spins. There are 16 couplings, out to 5.2 Å, which take in those of longer bonds. Of the couplings, 3 are too small to tell from none, and taken as none. The fit misses the energies by 0.39 meV per spin, where those energies span 29 meV per spin. So large a misfit could hide weak couplings that matter, so the results are rough.", "All of one atom's couplings add up to: Mn1 +12.8, Mn2 +39.8, Mn3 +41.3, Mn4 +11.3 meV. In such a sum each counts as positive where it favours this order. In the model, parallel spins lie 20 meV per spin above this order, with the structure held.", "Cooled in UppASD, the model ends in a spiral or canted state, 13 meV per spin below this order. That gain is 49.3% of the cooled state's energy. In that state the Mn2–Mn4 pairs at 3.53 Å that are parallel in this order have a mean cosine of −0.93, and the Mn3–Mn4 pairs at 3.60 Å that are parallel in this order have a mean cosine of −0.98.", "In a classical Monte Carlo (UppASD) the cooled state orders at 166 K, against 241 K in mean field. Since that state isn't the collinear order that was calculated, neither of its temperatures is given as a value.", "With the same couplings, quantum spins that all had one S would have mean-field and Curie–Weiss temperatures (S + 1)/S times as large as these classical ones. But the model's moments differ in size, and if the real spins do too, no such factor holds.", "The remaining notes are on the crystal's structure and ground state.", "The crystal lies 27 meV per atom above another structure of this formula, a measured one (COD 9001963) in space group I4_1/amd."]}, "run_times": {"this_property": ["r²SCAN+U single point, 9 runs (14 atoms, 5×5×5 k-mesh, spin-polarised): 28 to 42 s each on 4 vCPUs (Intel Xeon), summing to 4.7 min.", "r²SCAN+U single point, 16 runs (spin-polarised): from 16 s (14 atoms, 5×5×5 k-mesh) to 37 s (28 atoms, 75 k-points) on 16 vCPUs (Intel Xeon), summing to 7.0 min.", "UppASD, classical Heisenberg Monte Carlo temperature scan with the model's ground state (6 spins and 36 couplings per cell, supercells of some thousands of spins): 26 s on 16 vCPUs (AMD EPYC).", "Together these used 2.3 vCPU-hours."]}}